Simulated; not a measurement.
{"formula": "YbBr2", "space_group": "Pbcn", "property": "lattice thermal conductivity", "of": {"temperature_K": 300}, "method": {"name": "the phonons' Boltzmann equation with three-phonon, four-phonon and isotope scattering, and wave-like tunnelling between branches, on forces from r²SCAN+rVV10", "program": "The DFT code, phono3py 4.13 and FourPhonon 1.3, with our own scripts for the force constants", "known_error": "In our test of r²SCAN near 300 K on 44 crystals that are bonded in three dimensions, it lay typically 13% above single crystals' measured values and 50% above polycrystals', and one in ten was off by a factor of 2."}, "notes": ["The conductivity is a mean over directions, for the perfect lattice as it is at 0 K, whether or not that survives to this temperature.", "The force constants were fitted to the forces in 118 randomly displaced supercells, with Born charges found by perturbation theory with r²SCAN.", "The strongest bonds set the cubic forces' share, which says little of a loosely held atom.", "The carriers' medians are weighted by the heat that each mode carries, and that of the free path needn't be the product of the other two. These medians follow whichever modes still carry the heat, so more scattering can raise them.", "Branches are counted from the lowest at each wavevector.", "The phonons' mesh has 729 wavevectors, and a listed mode's share of the heat is that of all its equivalent wavevectors together. The modes nearest Γ also stand for the longer waves that the mesh misses, so their shares, and those of the lowest frequencies, depend on the mesh. The four-phonon rates are sampled at random, so the lifetime and share of a mode that is scattered mostly that way can be far off.", "Tunnelling between branches is in the conductivity, and is left out of the shares of the heat and of the medians.", "Wavevectors q are in the reciprocal axes of the conventional cell.", "The values leave out spin–orbit coupling.", "The remaining notes are on the crystal's structure and ground state.", "A real form can lie above another if it is made at high pressure or temperature. DFT can also misrank two forms, as r²SCAN puts rutile above anatase, and hcp Co above bcc.", "r²SCAN binds trivalent Yb too weakly, by about 0.6 eV for each Yb atom beyond its usual error, and divalent YbCl₂ by 0.4, in our tests against measurement.", "r²SCAN puts ytterbium's filled 4f states too high, so the real gap may be much wider than r²SCAN's.", "With spin–orbit coupling a gap in r²SCAN+rVV10 is usually too narrow, so it needn't be nearer the real one than the gap without."], "values": {"conductivity_W_per_m_K": 0.82, "conductivity_by_axis_W_per_m_K": {"a": 0.75, "b": 0.82, "c": 0.88}, "isotopically_pure_conductivity_W_per_m_K": 0.82, "conductivity_in_100_nm_grains_W_per_m_K": 0.66, "conductivity_by_axis_within_one_100_nm_grain_W_per_m_K": {"a": 0.63, "b": 0.66, "c": 0.69}, "frequency_below_which_heat_is_carried_in_100_nm_grains_cm-1": {"50%": 27, "90%": 89}, "percent_of_heat_by_the_lowest_three_branches_in_100_nm_grains": 58, "lattice_thermal_diffusivity_mm2_per_s": 0.64, "isochoric_heat_capacity_MJ_per_m3_K": 1.28, "heat_carriers": {"median_free_path_nm": 15, "median_speed_km_per_s": 1.2, "median_lifetime_ps": 12, "percent_of_heat_capacity_that_carries_half_the_heat": 1.2}, "frequency_below_which_heat_is_carried_cm-1": {"50%": 22, "90%": 83}, "percent_of_heat_by_frequency_cm-1": {"0 to 20": 42, "20 to 40": 30, "40 to 60": 10, "60 to 80": 7, "80 to 100": 6, "100 to 120": 1, "over 120": 4}, "percent_of_heat_by_branch": {"1": 27, "2": 21, "3": 18, "4": 2, "5": 1, "6": 1, "7 to 36": 28}, "modes_that_carry_the_most_heat": [{"branch": 3, "at": "q = (0, 0, 1/9)", "equivalent_wavevectors": 2, "frequency_cm-1": 14, "speed_km_per_s": 2.7, "lifetime_ps": 54, "percent_of_heat": 3.2}, {"branch": 3, "at": "q = (0, 1/9, 1/9)", "equivalent_wavevectors": 4, "frequency_cm-1": 19, "speed_km_per_s": 2.6, "lifetime_ps": 27, "percent_of_heat": 2.4}, {"branch": 3, "at": "q = (0, 1/9, 0)", "equivalent_wavevectors": 2, "frequency_cm-1": 13, "speed_km_per_s": 2.7, "lifetime_ps": 43, "percent_of_heat": 2.2}, {"branch": 1, "at": "q = (0, 1/9, 0)", "equivalent_wavevectors": 2, "frequency_cm-1": 6, "speed_km_per_s": 1.3, "lifetime_ps": 170, "percent_of_heat": 1.9}, {"branch": 1, "at": "q = (0, 1/9, 1/9)", "equivalent_wavevectors": 4, "frequency_cm-1": 10, "speed_km_per_s": 1.4, "lifetime_ps": 76, "percent_of_heat": 1.8}, {"branch": 1, "at": "q = (0, 0, 1/9)", "equivalent_wavevectors": 2, "frequency_cm-1": 7, "speed_km_per_s": 1.3, "lifetime_ps": 120, "percent_of_heat": 1.7}, {"branch": 3, "at": "q = (1/9, 1/9, 1/9)", "equivalent_wavevectors": 8, "frequency_cm-1": 24, "speed_km_per_s": 2.4, "lifetime_ps": 11, "percent_of_heat": 1.6}, {"branch": 1, "at": "q = (1/9, 1/9, 1/9)", "equivalent_wavevectors": 8, "frequency_cm-1": 10, "speed_km_per_s": 1.1, "lifetime_ps": 47, "percent_of_heat": 1.5}], "heat_capacity_weighted_anharmonic_linewidth_percent_of_frequency": 3.9, "cubic_forces_at_classical_thermal_displacements_percent_of_harmonic": 26, "four_phonon_percent_of_heat_carrying_phonons_scattering": 17, "tunnelling_percent_of_conductivity": 15}, "structure": {"cell": {"a": 6.518, "b": 8.106, "c": 7.204}, "sites": [["Yb", "4c", 0, 0.1417, 0.25], ["Br", "8d", 0.2476, 0.1112, 0.5781]], "relaxed_in": "r²SCAN+rVV10", "starting_structure": "a calculated one from the Materials Project"}, "ground_state": {"method": "r²SCAN+rVV10", "program": "dft", "energy_above_hull_meV_per_atom": 15, "magnetic_order": "none"}, "notes_on_the_results": {"notes": ["The conductivity would be 19% higher without four-phonon scattering, and unchanged in the relaxation-time approximation.", "Our own correction for the longest sound waves, which phono3py's mesh samples poorly, gives 10% of the conductivity.", "The grains' walls are taken to scatter every phonon. The conductivity in grains includes 0.13 W/(m K) of tunnelling, which was calculated again with the walls' scattering added to the modes' widths. The values by axis within one grain include tunnelling.", "Tunnelling isn't calculated again for the mean values without four-phonon scattering and with one isotope of each element, but is held at 0.13 W/(m K).", "By the fitted force constants, the lowest optical mode at Γ is 31 cm⁻¹, with 88% of its kinetic energy on Br and 12% on Yb; and the lowest mode of the waves that double the cell, at q = (1/2, 1/2, 0), is 25 cm⁻¹, with 69% of its kinetic energy on Yb and 31% on Br. Under 40 cm⁻¹ the fit can be off by tens of cm⁻¹, and can hide a weak instability. A mode can be low because its atoms are heavy, so these shares needn't show which atom is held most loosely.", "A separate calculation of its harmonic spectrum, by frozen waves, found no imaginary mode at its own wavevectors.", "The remaining notes are on the crystal's structure and ground state.", "The crystal lies 15 meV per atom above another structure of this formula, one built by analogy with a form of YbI₂, in space group P-3m1."]}, "run_times": {"this_property": ["Drawing of randomly displaced supercells: 1 s on 4 vCPUs (Intel Xeon).", "r²SCAN+rVV10 single point, 122 runs: from 9 s (36 atoms, 6 k-points) to 70 s (60 atoms, 2×2×2 k-mesh) on 16 vCPUs (Intel Xeon), summing to 49 min.", "r²SCAN DFPT permittivity and Born charges with their ground state (12 atoms, 72 k-points, 288-point k-mesh for the field's response in a reduced basis): 4.3 min on 16 vCPUs (Intel Xeon).", "phono3py and FourPhonon, phonon Boltzmann transport with three-phonon scattering and randomly sampled four-phonon processes, after a fit of force constants to given forces (12 atoms, 729 three-phonon q-points): 2.5 min on 16 vCPUs (AMD EPYC).", "Together these used 15 vCPU-hours."]}}